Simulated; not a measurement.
{"formula": "NaLiPb2Br6", "space_group": "R3", "property": "electric field gradients and quadrupole couplings", "method": {"name": "r²SCAN+rVV10", "program": "dft", "known_error": "In our tests on 74 crystals, 83 quadrupole couplings of various elements lay typically 10% from the measured ones, and within 25% four times in five, though small ones can be far off."}, "notes": ["The gradients are for atoms at rest. Vzz is the tensor's principal value of largest size. A coupling is the size of eQVzz/h, for the isotope's tabulated quadrupole moment Q (Stone, IAEA, INDC(NDS)-0833, 2021). A site's number counts its element's sites in the structure's order.", "Spin–orbit coupling is left out, which can move the gradients at and beside Pb. In our tests it moved some heavy elements' by next to nothing, and Bi's in Bi₂Se₃ by over half.", "We haven't compared a gradient at Pb1 and Pb2 with measurement, so the known error doesn't cover it.", "The remaining notes are on the crystal's structure and ground state.", "Without spin–orbit coupling, the gap in r²SCAN+rVV10 of a halide of Tl or Pb is typically about 10% too narrow.", "With spin–orbit coupling a gap in r²SCAN+rVV10 is usually too narrow, so it needn't be nearer the real one than the gap without."], "structure": {"cell": {"a": 7.374, "c": 19.492}, "sites": [["Na", "3a", 0, 0, 0], ["Li", "3a", 0, 0, 0.4992], ["Pb", "3a", 0, 0, 0.3018], ["Pb", "3a", 0, 0, 0.8038], ["Br", "9b", 0.0465, 0.3336, 0.5712], ["Br", "9b", 0.0549, 0.6986, 0.0748]], "relaxed_in": "r²SCAN+rVV10", "starting_structure": "a calculated one from the Alexandria database"}, "values": {"sites": {"Na": {"Vzz_1e21_V_per_m2": 0.115, "asymmetry": 0.0, "isotope": "23Na", "quadrupole_coupling_size_MHz": 0.29, "highest_NQR_line_MHz": 0.145}, "Li": {"Vzz_1e21_V_per_m2": 0.01, "asymmetry": 0.0, "isotope": "7Li", "quadrupole_coupling_size_MHz": 0.0095, "highest_NQR_line_MHz": 0.0048}, "Pb1": {"Vzz_1e21_V_per_m2": 0.22, "asymmetry": 0.0}, "Pb2": {"Vzz_1e21_V_per_m2": 2.57, "asymmetry": 0.0}, "Br1": {"Vzz_1e21_V_per_m2": 11.4, "asymmetry": 0.79, "Vzz_axis": "at 79° to its shortest bond (to Li)", "isotope": "79Br", "quadrupole_coupling_size_MHz": 85.2, "highest_NQR_line_MHz": 46.8}, "Br2": {"Vzz_1e21_V_per_m2": 13.0, "asymmetry": 0.28, "Vzz_axis": "at 84° to its shortest bond (to Li)", "isotope": "79Br", "quadrupole_coupling_size_MHz": 96.7, "highest_NQR_line_MHz": 49.0}}}, "ground_state": {"method": "r²SCAN+rVV10", "program": "dft", "energy_above_hull_meV_per_atom": 31, "magnetic_order": "none"}, "notes_on_the_results": {"notes": ["By Löwdin's projections, Br1's p orbital along the axis of Vzz holds 1.74 electrons, and the two across it 1.89 each on average; Br2's p orbital along the axis of Vzz holds 1.73 electrons, and the two across it 1.89 each on average. These counts move charge from anions to cations, so they compare only between sites with like neighbours, and to about 0.03 electron. In our tests an imbalance of under 0.2 electron followed the gradient poorly."]}, "run_times": {"this_property": ["r²SCAN+rVV10 single point with electric field gradients (10 atoms, 5×5×5 k-mesh): 29 s on 4 vCPUs (Intel Xeon).", "r²SCAN+rVV10 single point (10 atoms, 5×5×5 k-mesh): 38 s on 4 vCPUs (Intel Xeon).", "Together these used 4.5 vCPU-minutes."]}}